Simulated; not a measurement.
{"formula": "K2Au2PaTe4", "space_group": "C2/m", "property": "refractive index and optical absorption", "method": {"name": "r²SCAN+rVV10 by independent particles, moved to HSE06's gap, without excitons, local fields, phonons or spin–orbit coupling", "program": "dft", "known_error": "We have no test on magnets, and in our tests on 54 other crystals with direct gaps over 1.2 eV, it missed the refractive index measured below the gap by 3% on average."}, "notes": ["Spin–orbit coupling, which is left out, splits a partly filled f shell, and may change the gap and this spectrum markedly.", "The onsets share the error of HSE06's gap. We have no test on such magnets, and in our tests on four magnetic dioxides of actinides HSE06 missed the measured gap by 0.3 eV on average.", "The remaining notes are on the crystal's structure and ground state.", "Few compounds of Pa have been made, so a missing competing phase is likelier than usual.", "A partly filled 5f shell has several states in r²SCAN, and a calculation can end in one that is up to 0.1 eV per atom above the lowest, with another gap and another ranking of the magnetic orders.", "With moments on an open 5f shell, the gap in r²SCAN+rVV10 was typically one to two thirds of HSE06's in our tests, both without spin–orbit coupling, which may narrow them.", "With spin–orbit coupling a gap in r²SCAN+rVV10 is usually too narrow, so it needn't be nearer the real one than the gap without.", "r²SCAN+rVV10 can choose the wrong magnetic order, or give one to a crystal that really has none."], "caution": "Some of these results are doubtful; see the notes after them.", "values": {"refractive_index_at_long_wavelengths": 2.79, "electronic_permittivity": 7.76, "refractive_index_at_589_nm": 3.23, "refractive_index_at_589_nm_by_polarisation": {"nearly perpendicular to the ab plane": 2.87, "nearly perpendicular to the ac plane": 3.44, "at 8° from a": 3.4}, "birefringence_at_long_wavelengths": 0.48, "birefringence_at_589_nm": 0.57, "abbe_number": null, "onset_of_direct_absorption_at_1_per_μm_eV": 1.65, "onset_above_band_gap_eV": 0.29, "onset_of_direct_absorption_at_10_per_μm_eV": 2.45, "direct_absorption_at_589_nm_per_μm": 7.2, "efficiency_of_an_ideal_solar_cell_0.5_μm_thick_by_direct_absorption_percent": 24.2}, "structure": {"cell": {"a": 16.898, "b": 4.553, "c": 8.161, "beta": 111.52}, "sites": [["K", "4i", 0.1383, 0, 0.5757], ["Au", "4i", 0.3659, 0, 0.7674], ["Pa", "2a", 0, 0, 0], ["Te", "4i", 0.2029, 0, 0.1694], ["Te", "4i", 0.4749, 0, 0.2414]], "relaxed_in": "r²SCAN+rVV10", "starting_structure": "a calculated one from the Alexandria database"}, "ground_state": {"method": "r²SCAN+rVV10", "program": "dft", "energy_above_hull_meV_per_atom": 16, "magnetic_order": "antiferromagnetic"}, "notes_on_the_results": {"notes": ["Every transition is moved up by 0.63 eV, which makes the least direct gap 1.38 eV, as in HSE06. The band gap in HSE06 is 1.36 eV, and without phonons nothing is absorbed between the two.", "The transition across r²SCAN+rVV10's least direct gap is forbidden or nearly so: its Kane energy 2|p|²/m is under 0.01 eV. The first transition at that point whose mean Kane energy is 1 eV or more lies 1.80 eV higher.", "Some polarisation reaches 1 per μm at 1.41 eV, and at 2.05 eV all of them do, a spread of 0.65 eV. The first polarisation lies at 53° from a and the last perpendicular to the ab plane, 36° apart. In between, the strongest absorption falls back to 0.69 per μm, at 1.52 eV.", "Up to 8 eV, the mean ε₂, smoothed by 0.1 eV, has peaks of 10 at 4.2 eV and 6.6 at 6.3 eV.", "Light of 589 nm lies above the direct gap, so the index there is the real part of a complex one, which we haven't tested and which can change fast with the wavelength. The mean index rises by 0.3844 from 656 to 486 nm, for an Abbe number of 5.8, which doesn't count, since the crystal absorbs at or near those wavelengths.", "Sunlight (AM1.5G) offers 34.4 mA/cm² above the band gap of 1.36 eV, of which a film 500 nm thick on a mirror, with no reflection at its front, absorbs 24.9. With only the radiative loss of a perfect absorber with that gap, a film's efficiency would be 24.2%.", "In a magnet one shift for all transitions is crude, and those within an ion's own shell, which colour many such crystals, are missing. With Pa, spin–orbit coupling could lower the edge by anything from almost nothing to about 1.2 eV, and no value from this spectrum is corrected for that. If p, d or f levels of Au, Pa and Te form a band edge, spin–orbit coupling mixes them, which can brighten a weak or forbidden transition, though not one that parity forbids, and can shrink the spread between polarisations. r²SCAN+rVV10 misplaces the f levels of Pa, so the transitions from or to them are unreliable.", "The remaining notes are on the crystal's structure and ground state.", "The ground state's moments on protactinium are the spins alone, without the orbital moments that spin–orbit coupling brings. The real moments on protactinium, and their order, may be quite different, or they may vanish.", "The ground state's band edges weren't searched for again with spin–orbit coupling, so its gap with that may be too wide."]}, "run_times": {"this_property": ["HSE06 single point with band energies, 2 runs (18 atoms, 3×3×3 k-mesh, bands at 9 k-points, spin-polarised): 16 to 28 min each on 32 vCPUs.", "PBEsol+U single point, 2 runs (18 atoms, 8 k-points, spin-polarised): 17 s to 10 min each on 4 vCPUs.", "PBEsol+U search for the lowest filling of the orbitals (18 atoms, 8 k-points, spin-polarised, light settings): 9.0 min on 4 vCPUs (Intel Xeon).", "r²SCAN+rVV10 single point with independent-particle optics, 2 runs (18 atoms, 64 k-points, spin-polarised): 4.6 min (1 k-point for the optics, 54 empty bands) and 2.0 h (125 empty bands, k·p interpolation between the k-points) on 16 vCPUs (Intel Xeon).", "Together these used 59 vCPU-hours."]}}